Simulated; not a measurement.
{"title": "On BaF₂(111), one Ba atom takes 2 HCOO in exchange for the surface's halide", "sort": "ligand exchange", "process": "A model of a step in thermal atomic layer etching. Materials and reagents are varied systematically, so this pair needn't be a known or workable etch.", "surface": "BaF₂(111). The reacting atom is one of the top Ba atoms, chosen for its low coordination. It starts with 7 F as neighbours, of which no F is terminal.", "notation": "Each energy is that of its equation's right side less the left, so it's negative where energy is released. What isn't in square brackets is a gas.", "series": [{"series": "On fluorides and fluorinated surfaces, a metal atom takes 2 HCOO in exchange for the surface's halide", "what_changes": "the surface", "here": "BaF₂(111)"}, {"series": "On the (111) face of a fluorite difluoride, a metal atom takes 2 HCOO in exchange for the surface's halide", "what_changes": "the compound", "here": "BaF₂"}, {"series": "On BaF₂(111), one Ba atom takes 2 of an anionic ligand in exchange for the surface's halide", "what_changes": "the ligand", "here": "HCOO"}, {"series": "On BaF₂(111), one Ba atom takes one HCOO after another", "what_changes": "their number", "here": 2}, {"series": "On fluorides and fluorinated surfaces, a metal atom takes as many HCOO as its valence", "what_changes": "the surface", "here": "BaF₂(111)"}], "method": {"slab": "The slab was cut from the crystal, at r²SCAN+rVV10's lattice, as a stoichiometric and nonpolar one whose ending the learned potential PET-MAD chose. Both its sides were relaxed in r²SCAN+rVV10 before its lowest atoms were held. For this record DFT relaxed all but the 18 held atoms of the slab's 81 (Ba₂₇F₅₄), in a periodic cell of 13.07 by 13.07 Å at 60° (1.48 nm²) that is 27.5 Å high.", "dft": "Plane-wave PAW DFT in our DFT code, with a cutoff of 570 eV (around which the plane waves fade out), the Γ point alone, Gaussian smearing of 0.02 eV and a dipole correction. Each gas is one molecule in a box, at the same cutoff. Structures were converged on r²SCAN+rVV10's own forces, to 0.03 eV/Å unless a doubt says otherwise, by our optimiser, in which a learned potential only chooses the next point. Each energy is then a single point with a search for lower electronic states, magnetic ones included. The values in HSE06-D3(BJ), rev-vdW-DF2, RPBE and ωB97M-V are such single points on r²SCAN+rVV10's structures, and not those methods' own minima or saddles. RPBE has no dispersion term, so can put a state that dispersion binds, as it does a large adsorbed molecule, far too high.", "search": "Each changed surface was searched with the potential PET-MAD-S 1.6, learned from r²SCAN without spin, with D3(BJ) added, in 144 to 480 relaxations from random starts, short hot dynamics, ligands placed anew and hops of anions. Only forms in which every ligand is whole and bonded to the reacting atom, and no other metal atom has moved by over 1.6 Å, were counted. Those counts include a deeper search, from new starts and with more moves of anions, for the surface with 2 HCOO on its Ba atom and 2 F fewer and the surface without its Ba atom and 2 F. The vacancy was also searched without the limit on moves, which gained 0.1 eV at most. Molecules' shapes and spins were searched with the learned potential OrbMol-v2. DFT relaxed the lowest one or few of each, and its own lowest is given. A lower form may exist.", "crystal": "The bulk crystal is BaF₂ in the space group Fm-3m, relaxed in r²SCAN+rVV10, with a 6×6×6 mesh of k-points."}, "known_errors": ["This sort missed our check against the temperatures at which chlorosilanes and TiCl₄ begin to etch fluoride powders, which tests only an order. Over 17 cases, the energy of an atom's whole removal from one flat face in r²SCAN+rVV10 put 28 of 38 like pairs (74%) in the measured order, where the mark was 75% and chance gives 50%. Those cases rest on seven slabs, and no other ligand or sort of surface was tested.", "A search with twice the effort and another seed led DFT to a form of one of the changed surfaces over 0.1 eV lower in 11 of 46 repeated cases (by up to 1.33 eV). Those repeats were made without any deeper search. On halides, slabs with 1.5 to 2.1 times the atoms changed 12 cases' energies by 0.076 eV on average (2.1% of their mean size), and by at most 0.22. VASP, on the same structures and where it found the same total moments, changed 26 cases' energies by 0.035 eV on average (1.3% of their mean size), and by at most 0.18. A finer k-mesh changed 24 cases' energies by 0.007 eV on average (0.2% of their mean size), and by at most 0.08.", "With two or more ligands on the atom, one search alone can miss a far lower form. ", "Molecules and crystals passed our check of the changes between like cases, against measured or tabulated enthalpies, which include the vibrations that these energies lack. r²SCAN+rVV10's mean errors, with their shares of the enthalpies' mean size, were 0.17 eV (5%) for 19 sublimations of halides, 0.10 eV (9%) for 13 gaseous dimers and adducts, 0.31 eV (33%) for 9 gas reactions that each exchange two to four F for Cl (half of it from InF₃ alone) and 0.33 eV (35%) for 4 reactions that form gaseous acetylacetonates. In the first two groups its values mostly lie above the enthalpies. On r²SCAN+rVV10's structures the four shares were 4, 8, 50 and 52% in HSE06-D3(BJ); 11, 10, 39 and 46% in rev-vdW-DF2; 43, 42, 41 and 53% in RPBE; 4, 5, 35 and 24% in ωB97M-V.", "Energies are electronic ones, extrapolated to no smearing, with no zero-point, thermal or entropy terms and no spin–orbit coupling. They hold for this slab and coverage, and the slab's size wasn't varied for this case.", "These are differences between minima. No barrier was calculated, nor any decomposition of the ligands, and each gas is the one written molecule, though some would condense or form larger ones."], "values": [{"quantity": "energy to take up the last ligand from its acid", "definition": "[the surface with 1 HCOO on its Ba atom and 1 F fewer] + HCOOH → [the surface with 2 HCOO on its Ba atom and 2 F fewer] + HF", "eV": {"r²SCAN+rVV10": 0.15, "HSE06-D3(BJ)": 0.09, "rev-vdW-DF2": 0.19, "RPBE": 0.45, "ωB97M-V": 0.11}, "agreement": "The 4 methods with dispersion agree on the sign, and span 0.10 eV, or 67% of r²SCAN+rVV10's value. RPBE, without dispersion, has the same sign as r²SCAN+rVV10."}, {"quantity": "energy for the atom to leave with its ligands", "definition": "[the surface with 2 HCOO on its Ba atom and 2 F fewer] → [the surface without its Ba atom and 2 F] + Ba(HCOO)₂", "eV": {"r²SCAN+rVV10": 5.25, "HSE06-D3(BJ)": 5.17, "rev-vdW-DF2": 4.78, "RPBE": 3.21, "ωB97M-V": 5.38}, "agreement": "The 4 methods with dispersion agree on the sign, and span 0.60 eV, or 11% of r²SCAN+rVV10's value. RPBE, without dispersion, has the same sign as r²SCAN+rVV10."}, {"quantity": "energy for the atom to leave as its plain halide", "definition": "[the starting surface] → [the surface without its Ba atom and 2 F] + BaF₂", "eV": {"r²SCAN+rVV10": 5.99, "HSE06-D3(BJ)": 5.87, "rev-vdW-DF2": 5.5, "RPBE": 4.29, "ωB97M-V": 6.19}, "agreement": "The 4 methods with dispersion agree on the sign, and span 0.69 eV, or 12% of r²SCAN+rVV10's value. RPBE, without dispersion, has the same sign as r²SCAN+rVV10."}, {"quantity": "energy of the whole removal from this site", "definition": "[the starting surface] + 2 HCOOH → [the surface without its Ba atom and 2 F] + Ba(HCOO)₂ + 2 HF", "eV": {"r²SCAN+rVV10": 5.59, "HSE06-D3(BJ)": 5.43, "rev-vdW-DF2": 5.23, "RPBE": 4.17, "ωB97M-V": 5.67}, "agreement": "The 4 methods with dispersion agree on the sign, and span 0.44 eV, or 8% of r²SCAN+rVV10's value. RPBE, without dispersion, has the same sign as r²SCAN+rVV10."}, {"quantity": "energy of the whole removal from the bulk crystal", "definition": "[one Ba atom's share of the bulk crystal] + 2 HCOOH → Ba(HCOO)₂ + 2 HF", "eV": {"r²SCAN+rVV10": 3.64, "HSE06-D3(BJ)": 3.58, "rev-vdW-DF2": 3.42, "RPBE": 2.66, "ωB97M-V": 3.63}, "agreement": "The 4 methods with dispersion agree on the sign, and span 0.22 eV, or 6% of r²SCAN+rVV10's value. RPBE, without dispersion, has the same sign as r²SCAN+rVV10."}], "states": {"about": "All of these are r²SCAN+rVV10's, unless a key names another method. An atom's number is its place in the cell, and a bonded neighbour is any atom within about 1.3 times the sum of the covalent radii. A slab's gap and edges are those of the whole thin slab at its k-points, surface states and underside included, so they aren't the material's own. Where a molecule has no bound empty level, its LUMO is a state of its box. The dipole is the whole cell's, and is positive where its positive end is on top. Numbers differ from state to state. Positions are those of the reacting atom, its ligands and their bonded neighbours, or of the atoms around a vacancy, with the vacuum along +z.", "each": [{"state": "the starting surface", "formula": "Ba₂₇F₅₄", "bonded_neighbours_Å": {"Ba26": "F46 2.64, F64 2.64, F66 2.64, F72 2.64, F37 2.67, F51 2.67, F59 2.68"}, "bonds_that_tie_it_to_the_surface_Å": {"Ba26": [2.64, 2.64, 2.64, 2.64, 2.67, 2.67, 2.68]}, "bader_charges_e": {"Ba26": 1.72}, "gap_eV": {"r²SCAN+rVV10": 6.94, "HSE06-D3(BJ)": 7.97}, "band_edges_from_the_vacuum_eV": {"r²SCAN+rVV10": {"highest_filled": -7.68, "lowest_empty": -0.74}, "HSE06-D3(BJ)": {"highest_filled": -8.71, "lowest_empty": -0.74}}, "dipole_e_Å": 0.0, "positions_Å": "Ba26 4.36 7.55 13.90; F37 2.18 8.80 12.99; F46 4.36 7.55 11.26; F51 6.54 8.80 12.99; F59 4.36 5.03 12.99; F64 4.36 10.06 14.69; F66 2.18 6.29 14.70; F72 6.53 6.29 14.69"}, {"state": "the surface with 1 HCOO on its Ba atom and 1 F fewer", "formula": "Ba₂₇CHO₂F₅₃", "other_starts_relaxed_by_dft_lie_higher_by_eV": [0.0, 0.0, 0.0], "bonded_neighbours_Å": {"Ba26": "F64 2.59, F71 2.64, F51 2.64, F59 2.65, F37 2.65, F46 2.69, O81 3.02, O83 3.06, C82 3.24"}, "bonds_that_tie_it_to_the_surface_Å": {"Ba26": [2.59, 2.64, 2.64, 2.65, 2.65, 2.69]}, "ligands'_bonds_to_metal_atoms_Å": ["HCOO: O81–Ba22 3.08, O81–Ba26 3.02, C82–Ba22 3.24, C82–Ba26 3.24, O83–Ba22 3.03, O83–Ba25 2.69, O83–Ba26 3.06"], "rise_from_its_starting_place_Å": 0.02, "bader_charges_e": {"Ba26": 1.71, "O81": -1.27, "O83": -1.33, "sum over the ligands": -0.88}, "gap_eV": {"r²SCAN+rVV10": 5.67, "HSE06-D3(BJ)": 6.58}, "dipole_e_Å": -0.09}, {"state": "the surface with 2 HCOO on its Ba atom and 2 F fewer", "formula": "Ba₂₇C₂H₂O₄F₅₂", "other_starts_relaxed_by_dft_lie_higher_by_eV": [0.0, 0.02, 0.07], "bonded_neighbours_Å": {"Ba26": "F64 2.58, F58 2.61, F62 2.65, F50 2.69, F45 2.71, O84 2.77, O82 2.99, O80 3.04, O86 3.16, C81 3.17, C85 3.29"}, "bonds_that_tie_it_to_the_surface_Å": {"Ba26": [2.58, 2.61, 2.65, 2.69, 2.71]}, "ligands'_bonds_to_metal_atoms_Å": ["HCOO: O80–Ba19 2.92, O80–Ba20 2.66, O80–Ba26 3.04, C81–Ba19 3.17, C81–Ba26 3.17, O82–Ba19 2.94, O82–Ba26 2.99", "HCOO: O84–Ba26 2.77, O86–Ba24 2.75, O86–Ba26 3.16, O86–Ba27 2.82"], "rise_from_its_starting_place_Å": 0.07, "bader_charges_e": {"Ba26": 1.7, "O80": -1.33, "O82": -1.28, "O84": -1.27, "O86": -1.33, "sum over the ligands": -1.73}, "gap_eV": {"r²SCAN+rVV10": 5.45, "HSE06-D3(BJ)": 6.34}, "band_edges_from_the_vacuum_eV": {"r²SCAN+rVV10": {"highest_filled": -6.5, "lowest_empty": -1.05}, "HSE06-D3(BJ)": {"highest_filled": -7.39, "lowest_empty": -1.05}}, "dipole_e_Å": -0.29, "positions_Å": "Ba19 6.49 3.73 13.91; Ba20 8.78 7.59 13.90; Ba24 2.13 11.37 13.88; Ba26 4.32 7.44 13.96; Ba27 6.58 11.35 13.88; F45 4.36 7.54 11.26; F50 6.48 8.78 13.07; F58 4.40 5.03 12.94; F62 2.27 8.84 13.04; F64 2.11 6.28 14.61; O80 6.85 6.32 15.23; C81 6.05 5.93 16.15; O82 5.01 5.29 15.93; H83 6.33 6.18 17.19; O84 4.86 8.56 16.44; C85 4.49 9.73 16.32; O86 4.31 10.34 15.21; H87 4.30 10.32 17.24"}, {"state": "HCOOH", "formula": "CH₂O₂", "bonded_neighbours_Å": {"H1": "O2 0.97"}, "bader_charges_e": {"H1": 0.59, "O4": -1.21}}, {"state": "HF", "formula": "HF", "bonded_neighbours_Å": {"H1": "F2 0.92"}, "bader_charges_e": {"H1": 0.72, "F2": -0.72}}, {"state": "the surface without its Ba atom and 2 F", "formula": "Ba₂₆F₅₂", "other_starts_relaxed_by_dft_lie_higher_by_eV": [0.3, 0.53], "bonded_neighbours_Å": {"F36": "Ba22 2.51, Ba24 2.61, Ba5 2.62", "F50": "Ba20 2.52, Ba26 2.61, Ba12 2.62", "F58": "Ba25 2.57, Ba19 2.57, Ba16 2.67", "F45": "Ba16 2.54, Ba5 2.54, Ba12 2.54", "F62": "Ba24 2.49, Ba26 2.49", "Ba22": "F36 2.51, F52 2.56, F28 2.57, F65 2.59, F43 2.64, F67 2.64", "Ba20": "F50 2.52, F52 2.55, F51 2.57, F64 2.59, F69 2.64, F67 2.64", "Ba25": "F56 2.52, F61 2.56, F58 2.57, F63 2.59, F66 2.63, F43 2.64"}, "gap_eV": {"r²SCAN+rVV10": 5.94, "HSE06-D3(BJ)": 6.9}, "dipole_e_Å": 0.22, "positions_Å": "Ba20 8.79 7.68 13.81; Ba22 13.00 7.68 13.81; Ba25 15.29 3.61 13.82; F36 15.06 8.87 12.99; F45 17.43 7.53 10.93; F50 6.73 8.87 12.99; F58 17.43 4.80 13.03; F62 17.43 10.73 15.13"}, {"state": "Ba(HCOO)₂", "formula": "BaC₂H₂O₄", "bonded_neighbours_Å": {"Ba1": "O6 2.60, O2 2.60, O4 2.60, O8 2.60, C7 2.93, C3 2.93"}, "bader_charges_e": {"Ba1": 1.7, "O2": -1.29, "O4": -1.29, "O6": -1.29, "O8": -1.29}, "homo_lumo_gap_eV": {"r²SCAN+rVV10": 5.12, "HSE06-D3(BJ)": 5.72}, "positions_Å": "Ba1 9.49 7.96 8.50; O2 7.45 9.41 7.81; C3 7.32 8.79 6.72; O4 8.05 7.84 6.34; H5 6.49 9.10 6.05; O6 11.92 8.06 9.41; C7 11.69 7.16 10.27; O8 10.58 6.58 10.42; H9 12.52 6.86 10.94"}, {"state": "BaF₂", "formula": "BaF₂", "bonded_neighbours_Å": {"Ba1": "F3 2.21, F2 2.21"}, "bader_charges_e": {"Ba1": 1.63, "F3": -0.81}}]}, "run_times": ["r²SCAN+rVV10 relaxation in our DFT code, with the learned potential PET-MAD choosing the steps, 15 runs (78 to 87 atoms): 27 to 730 s each on 16 vCPUs (AMD EPYC, Intel Xeon).", "r²SCAN+rVV10 single point in our DFT code, with a search for lower electronic states, 15 runs (78 to 87 atoms): 38 to 186 s each on 16 vCPUs (AMD EPYC, Intel Xeon, Intel Xeon 6975P-C, Intel Xeon Platinum 8488C).", "search for low forms with the learned potential PET-MAD and D3(BJ), 7 runs (78 to 87 atoms): 840 to 2,068 s each on 16 vCPUs (AMD EPYC, Intel Xeon).", "search for low forms with the learned potential PET-MAD and D3(BJ) (81 atoms): 1,353 s on 32 vCPUs (AMD EPYC).", "rev-vdW-DF2 single point in our DFT code, with a search for lower electronic states, 5 runs (78 to 87 atoms): 28 to 90 s each on 16 vCPUs (AMD EPYC, Intel Xeon 6975P-C).", "RPBE single point in our DFT code, with a search for lower electronic states, 5 runs (78 to 87 atoms): 19 to 54 s each on 16 vCPUs (AMD EPYC, Intel Xeon).", "HSE06-D3(BJ) single point in our DFT code, with a search for lower electronic states, 2 runs (78 to 81 atoms): 11 to 14 s each on one H200.", "ωB97M-V single point in our DFT code, with a search for lower electronic states, 3 runs (78 to 81 atoms): 24 to 29 s each on one H200.", "HSE06-D3(BJ) single point in our DFT code, with a search for lower electronic states, 3 runs (78 to 87 atoms): 15 to 19 s each on one H100.", "ωB97M-V single point in our DFT code, with a search for lower electronic states, 2 runs (84 to 87 atoms): 31 to 35 s each on one H100.", "search for a molecule's low forms with the learned potential OrbMol-v2, 4 runs (2 to 9 atoms): 9 to 27 s each on 8 vCPUs (AMD EPYC, Intel Xeon).", "r²SCAN+rVV10 relaxation of a molecule in our DFT code, with the learned potential OrbMol-v2 choosing the steps, 4 runs (2 to 9 atoms): 12 to 81 s each on 16 vCPUs (AMD EPYC, Intel Xeon).", "r²SCAN+rVV10 single point of a molecule in our DFT code, with a search for lower electronic states, 4 runs (2 to 9 atoms): 32 to 59 s each on 8 vCPUs (AMD EPYC).", "rev-vdW-DF2 single point of a molecule in our DFT code, with a search for lower electronic states, 4 runs (2 to 9 atoms): 18 to 34 s each on 8 vCPUs (AMD EPYC).", "RPBE single point of a molecule in our DFT code, with a search for lower electronic states, 4 runs (2 to 9 atoms): 9 to 19 s each on 8 vCPUs (AMD EPYC).", "HSE06-D3(BJ) single point of a molecule in our DFT code, with a search for lower electronic states, 3 runs (2 to 5 atoms): 19 to 28 s each on 8 vCPUs (AMD EPYC).", "ωB97M-V single point of a molecule in our DFT code, with a search for lower electronic states, 3 runs (2 to 5 atoms): 58 to 72 s each on 8 vCPUs (AMD EPYC).", "HSE06-D3(BJ) single point of a molecule in our DFT code, with a search for lower electronic states (9 atoms): 12 s on one H100.", "ωB97M-V single point of a molecule in our DFT code, with a search for lower electronic states (9 atoms): 21 s on one H100.", "r²SCAN+rVV10 single point of the bulk crystal in our DFT code, with a search for lower electronic states (3 atoms): 4 s on 16 vCPUs (AMD EPYC).", "rev-vdW-DF2 single point of the bulk crystal in our DFT code, with a search for lower electronic states (3 atoms): 3 s on 16 vCPUs (AMD EPYC).", "RPBE single point of the bulk crystal in our DFT code, with a search for lower electronic states (3 atoms): 4 s on 16 vCPUs (AMD EPYC).", "HSE06-D3(BJ) single point of the bulk crystal in our DFT code, with a search for lower electronic states (3 atoms): 32 s on 16 vCPUs (AMD EPYC).", "ωB97M-V single point of the bulk crystal in our DFT code, with a search for lower electronic states (3 atoms): 19 s on one H200."]}